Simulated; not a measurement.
{"material": "Ni₃Sn₄ on BAs(001)", "family": "metallic compounds on III–V and II–VI semiconductors", "design": {"semiconductor": "BAs", "face": "(001)", "contact": "Ni3Sn4"}, "name": "Ni₃Sn₄ on BAs(001)", "semiconductor": "BAs", "semiconductor_face": "(001)", "contact": "Ni3Sn4", "contact_structure": "relaxed from COD 2106093", "contact_space_group": "C2/m", "spin": "none, so any magnetic order is left out", "terminating_element": null, "segregated_element": null, "method": "Periodic cells of alternating semiconductor and contact, each with two interfaces and its own orientation of the contact, which takes the strain. The learned potential PET-MAD chose each cell's endings and arrangement. Our DFT code then relaxed all but the semiconductor's middle in r²SCAN (with that build's own PAW datasets, at 480 eV). That build's own runs of the bulk crystals set its energies and levels against tables of the crystals' lattices, energies of formation and HSE06 band edges. Those tables and the comparison with measurements were made beforehand, with older builds of our DFT code. The potential searched the cell twice, on slabs with 6 and with 12 Å of the contact, and the first structure was kept unless the second was over 0.02 J/m² lower by that potential. A barrier joins r²SCAN's Fermi level to the bulk's HSE06 band edges through the electrostatic potential in that middle, with spin–orbit coupling in the valence edge. It and the interface energy are means of the cell's two interfaces. The interface energy is against the bulk semiconductor and the strained contact, whose strain energy is the learned potential's, at the chemical potentials given, which are in the middle of any range that is left free, and against the pure element for any added atoms. That with no reservoir has each cell at the potentials that favour it least, of those that the two crystals allow. A relaxation has settled once its forces are under 0.12 eV/Å and the next step promises under 0.03 eV, or once they are under 0.35 eV/Å and two steps have gained under 0.03 eV.", "check_against_measurements": {"summary": "This method failed its comparison with measurements on such contacts. Against 47 published barriers of cleanly laid contacts on III–V crystals, nearly all pure metals and two on an antimony-covered face, it was 0.30 eV off (root mean square), and 0.19 eV too low on average. The difference between two contacts on one crystal was 0.22 eV off, which is worse than the 0.17 eV of predicting none, though the difference between two semiconductors under one metal did beat that. These compounds, the ordered alloys and interface energies are unchecked. So these values are this method's, and aren't known to be a real contact's.", "properties": {}}, "notes": ["with one cell, the barrier is that of the arrangement found, and another search could give a different one", "arsenic's chemical potential is against its layers as r²SCAN relaxed them, which lie much further apart than in grey arsenic", "every interface is clean and at 0 K; the search lets the outer 3 to 4 Å of each crystal mix, which for a reactive metal can take up most or all of the contact, as that may be only 11 Å thick", "the search is short and can miss the lowest arrangement, and the barriers have no image lowering or band bending", "the k-mesh is shifted to leave out the zone's centre, so states at a band's very edge aren't sampled; a negative barrier means that the Fermi level lies in the band, and its size is rough", "VASP supplied the band edges' small steps from the k-mesh to the true extrema, and the spin–orbit shift"], "caution": "Some of these results are doubtful; see the notes after them.", "electron_barrier_eV": 1.48, "hole_barrier_eV": 0.28, "hse06_band_gap_eV": 1.76, "interface_energy_J_per_m2": 0.74, "interface_energy_with_no_reservoir_J_per_m2": 0.82, "values_are": "means over the cells", "cells_without_a_result": 0, "barrier_standard_error_eV": 0.14, "barrier_standard_error_is": "from the 0.14 eV by which such a contact's cells usually scatter", "chemical_potentials_against_the_elements_eV": {"B": -0.1, "As": -0.1, "Ni": -0.29, "Sn": -0.21}, "cells": [{"contact_face": "(111)", "contact_strains_percent": [5.5, 2.6], "area_angstrom2": 45.8, "formula": "As36B32Ni12Sn16", "electron_barrier_eV": 1.48, "hole_barrier_eV": 0.28, "interface_energy_J_per_m2": 0.74, "k_mesh": [4, 4, 1], "largest_force_eV_per_angstrom": 0.057, "relaxation_settled": true, "thickest_mixed_layer_angstrom": 0.0, "contact_atoms": 28, "contact_atoms_over_3.6_angstrom_from_the_semiconductors": 18, "structure_from_the_learned_potential": {"lattice_angstrom": [[6.769, -0.0, 0.0], [-0.0, 6.769, 0.0], [2.564, -0.186, 33.202]], "species": ["Ni", "Ni", "Sn", "Sn", "Ni", "Sn", "Sn", "Ni", "As", "As", "As", "As", "B", "B", "B", "B", "As", "As", "As", "As", "B", "B", "B", "B", "As", "As", "As", "As", "B", "B", "B", "B", "As", "As", "As", "As", "B", "B", "B", "B", "As", "As", "As", "As", "B", "B", "B", "B", "As", "As", "As", "As", "B", "B", "B", "B", "As", "As", "As", "As", "B", "B", "B", "B", "As", "As", "As", "As", "B", "B", "B", "B", "As", "As", "As", "As", "Ni", "Sn", "Ni", "Sn", "Sn", "Sn", "Ni", "Ni", "Sn", "Sn", "Ni", "Sn", "Sn", "Ni", "Ni", "Sn", "Sn", "Ni", "Sn", "Sn"], "cartesian_positions_angstrom": [[0.304, 5.544, -13.392], [1.129, 2.952, -13.073], [4.833, 6.173, -12.096], [1.408, 0.509, -11.823], [3.603, 1.705, -11.396], [5.966, 2.708, -11.323], [2.753, 4.153, -11.267], [0.292, 4.959, -11.139], [3.4, 1.245, -9.056], [6.766, 1.268, -8.95], [0.021, 5.464, -8.953], [3.369, 5.458, -8.88], [1.708, 1.611, -7.823], [5.067, 1.586, -7.8], [5.086, 5.149, -7.772], [1.69, 5.18, -7.727], [5.076, 3.367, -6.69], [1.696, 3.38, -6.684], [5.075, -0.002, -6.49], [1.694, 0.026, -6.48], [3.386, 3.382, -5.445], [3.386, 6.774, -5.322], [0.001, 3.372, -5.449], [-0.001, 6.782, -5.324], [3.384, 5.059, -4.19], [3.388, 1.713, -4.186], [0.001, 5.059, -4.196], [-0.003, 1.713, -4.183], [5.077, 1.692, -2.992], [5.077, 5.077, -2.992], [1.692, 1.692, -2.992], [1.692, 5.077, -2.992], [5.077, 3.384, -1.795], [5.077, 6.769, -1.795], [1.692, 3.384, -1.795], [1.692, 6.769, -1.795], [0.0, 6.769, -0.598], [0.0, 3.384, -0.598], [3.384, 6.769, -0.598], [3.384, 3.384, -0.598], [0.0, 1.692, 0.598], [0.0, 5.077, 0.598], [3.384, 1.692, 0.598], [3.384, 5.077, 0.598], [1.692, 5.077, 1.795], [1.692, 1.692, 1.795], [5.077, 5.077, 1.795], [5.077, 1.692, 1.795], [1.692, 6.769, 2.992], [1.692, 3.384, 2.992], [5.077, 6.769, 2.992], [5.077, 3.384, 2.992], [3.398, 3.384, 4.186], [3.399, 6.766, 4.187], [-0.015, 3.386, 4.186], [-0.014, 6.766, 4.19], [3.407, 5.075, 5.387], [3.41, 1.692, 5.378], [-0.024, 5.072, 5.394], [-0.026, 1.696, 5.378], [1.69, 1.694, 6.5], [1.697, 5.072, 6.525], [5.077, 1.692, 6.639], [5.069, 5.072, 6.656], [1.681, 0.016, 7.667], [1.703, 3.366, 7.686], [5.069, 0.01, 7.876], [5.077, 3.372, 7.892], [0.08, 0.009, 8.966], [0.098, 3.369, 8.965], [3.279, 0.022, 8.956], [3.303, 3.352, 9.011], [0.397, 5.076, 10.132], [2.953, 5.094, 10.058], [0.384, 1.69, 10.168], [2.943, 1.663, 10.249], [6.583, 4.887, 12.292], [4.17, 5.684, 12.464], [3.295, 1.386, 12.623], [5.579, 2.52, 12.73], [1.036, 0.206, 12.949], [2.094, 3.679, 13.304], [5.635, 0.245, 14.297], [6.609, 4.348, 14.526], [3.275, 1.286, 15.298], [4.342, 4.784, 15.713], [2.04, 3.562, 15.885], [6.46, 2.311, 15.929], [0.925, 6.042, 16.036], [5.254, 0.255, 16.95], [4.222, 2.704, 17.481], [1.732, 3.627, 18.408], [2.967, 0.652, 18.431], [0.646, 6.142, 18.536], [5.131, 4.92, 18.681], [6.201, 1.684, 19.126]]}, "structure_relaxed_in_r2scan": {"lattice_angstrom": [[6.769, 0.0, 0.0], [0.0, 6.769, 0.0], [2.489, -0.302, 33.283]], "species": ["Ni", "Ni", "Sn", "Sn", "Ni", "Sn", "Sn", "Ni", "As", "As", "As", "As", "B", "B", "B", "B", "As", "As", "As", "As", "B", "B", "B", "B", "As", "As", "As", "As", "B", "B", "B", "B", "As", "As", "As", "As", "B", "B", "B", "B", "As", "As", "As", "As", "B", "B", "B", "B", "As", "As", "As", "As", "B", "B", "B", "B", "As", "As", "As", "As", "B", "B", "B", "B", "As", "As", "As", "As", "B", "B", "B", "B", "As", "As", "As", "As", "Ni", "Sn", "Ni", "Sn", "Sn", "Sn", "Ni", "Ni", "Sn", "Sn", "Ni", "Sn", "Sn", "Ni", "Ni", "Sn", "Sn", "Ni", "Sn", "Sn"], "cartesian_positions_angstrom": [[0.31, 5.601, -13.388], [1.108, 2.947, -13.088], [4.793, 6.195, -12.15], [1.411, 0.531, -11.854], [3.571, 1.744, -11.418], [5.898, 2.755, -11.408], [2.736, 4.206, -11.306], [0.278, 4.958, -11.164], [3.394, 1.236, -9.061], [6.771, 1.26, -8.976], [0.025, 5.441, -8.952], [3.368, 5.439, -8.878], [1.71, 1.604, -7.833], [5.068, 1.58, -7.819], [5.095, 5.139, -7.772], [1.686, 5.167, -7.726], [5.077, 3.358, -6.684], [1.696, 3.369, -6.675], [5.079, -0.009, -6.499], [1.695, 0.017, -6.486], [3.387, 3.374, -5.446], [3.388, 6.772, -5.326], [-0.0, 3.365, -5.448], [0.0, 6.779, -5.325], [3.385, 5.056, -4.194], [3.388, 1.708, -4.186], [0.001, 5.056, -4.198], [-0.002, 1.708, -4.183], [5.077, 1.692, -2.992], [5.077, 5.077, -2.992], [1.692, 1.692, -2.992], [1.692, 5.077, -2.992], [5.077, 3.384, -1.795], [5.077, 6.769, -1.795], [1.692, 3.384, -1.795], [1.692, 6.769, -1.795], [0.0, 6.769, -0.598], [0.0, 3.384, -0.598], [3.384, 6.769, -0.598], [3.384, 3.384, -0.598], [0.0, 1.692, 0.598], [0.0, 5.077, 0.598], [3.384, 1.692, 0.598], [3.384, 5.077, 0.598], [1.692, 5.077, 1.795], [1.692, 1.692, 1.795], [5.077, 5.077, 1.795], [5.077, 1.692, 1.795], [1.692, 6.769, 2.992], [1.692, 3.384, 2.992], [5.077, 6.769, 2.992], [5.077, 3.384, 2.992], [3.399, 3.389, 4.187], [3.399, 6.77, 4.189], [-0.015, 3.39, 4.186], [-0.013, 6.769, 4.192], [3.406, 5.078, 5.391], [3.408, 1.698, 5.38], [-0.022, 5.075, 5.397], [-0.024, 1.702, 5.378], [1.691, 1.705, 6.502], [1.696, 5.081, 6.533], [5.079, 1.701, 6.637], [5.071, 5.08, 6.655], [1.681, 0.031, 7.671], [1.704, 3.374, 7.698], [5.07, 0.019, 7.868], [5.079, 3.379, 7.885], [0.079, 0.024, 8.973], [0.095, 3.385, 8.978], [3.283, 0.037, 8.953], [3.312, 3.359, 9.02], [0.391, 5.098, 10.139], [2.967, 5.114, 10.066], [0.381, 1.702, 10.179], [2.958, 1.669, 10.253], [6.59, 4.933, 12.32], [4.158, 5.691, 12.483], [3.33, 1.394, 12.644], [5.588, 2.564, 12.794], [1.08, 0.232, 12.989], [2.147, 3.685, 13.337], [5.645, 0.275, 14.277], [6.635, 4.31, 14.515], [3.3, 1.269, 15.36], [4.369, 4.73, 15.738], [2.063, 3.55, 15.92], [6.498, 2.287, 15.96], [0.892, 6.024, 16.05], [5.249, 0.224, 16.929], [4.181, 2.671, 17.568], [1.724, 3.565, 18.45], [2.914, 0.585, 18.468], [0.596, 6.075, 18.552], [5.07, 4.921, 18.714], [6.151, 1.63, 19.14]]}}], "notes_on_the_results": {"notes": ["in cell 1 the two interfaces together are rich in the semiconductor's anions, as the search could choose among a face's endings and add atoms; a real contact with fewer to draw on could have another barrier", "the search could add or remove atoms at the chemical potentials given, as if from a reservoir, and the interface energy includes what that gained; had the two crystals been their only source, with pure elements left over, the same cells would give 0.82 J/m², or less if those elements reacted in turn"]}, "run_times": ["structure search with the learned potential PET-MAD, 2 runs (109 to 117 atoms): 524 to 668 s each on 16 vCPUs (AMD EPYC).", "structure search with the learned potential PET-MAD (96 atoms): 642 s on 16 vCPUs (Intel Xeon).", "r²SCAN relaxation of a contact's cell in our DFT code (96 atoms): 61 s on 16 vCPUs (AMD EPYC).", "r²SCAN single point of a contact's cell in our DFT code (96 atoms): 104 s on 16 vCPUs (AMD EPYC).", "r²SCAN single point of the bulk semiconductor in our DFT code (2 atoms): 4 s on 16 vCPUs (Intel Xeon).", "r²SCAN single points of the bulk references in our DFT code, 5 runs (2 to 12 atoms): 4 to 41 s each on 8 vCPUs (AMD EPYC, Intel Xeon).", "r²SCAN single points of the bulk references in our DFT code (1 atoms): 4 s on 16 vCPUs (AMD EPYC)."]}